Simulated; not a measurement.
{"formula": "CsMgMn2I8", "space_group": "R-3", "property": "magnetic ground state among collinear orders", "method": {"name": "r²SCAN+U+rVV10 (U = 1.7 eV on Mn)", "program": "dft", "known_error": "On oxides and halides with a U in our tests, it told rightly whether a magnet has a net moment or is an antiferromagnet in 158 of 184, missed measured ordered moments by 0.3 μB on average, and gave an order to 10 of 11 that really have none. Its competing phases and elements may have used any of our builds. Put on one zero, their energies agreed within 0.13 meV per atom in nine of ten, but about one magnetic run in fifty ended in another state."}, "notes": ["The moments are spins alone, and a site's is that within a sphere whose radius is about 0.4 of its atom's shortest bond.", "A label such as I1 counts that element's sites, in the structure's order.", "The values with spin–orbit coupling rest on a further run, with no atom moved and the spins started along c. All the others leave it out.", "The polarisation is averaged over about 0.1 eV."], "caution": "Some of these results are doubtful; see the notes after them.", "values": {"magnetic_order": "ferromagnetic", "kind_of_order_is_decided_in_this_method": true, "net_moment_μB_per_formula_unit": 9.0, "magnetisation_T": 0.22, "site_moments_μB": {"Mn": 4.44, "I1": -0.08, "I2": -0.04}, "spin_polarisation_at_fermi_level_percent": 100, "whole_band_gap_of_the_insulating_spin_eV": 3.48, "with_spin_orbit": {"sizes_of_spin_moments_μB": {"Mn": 4.44}, "net_spin_moment_μB_per_formula_unit": 9.13}, "without_it_on_the_same_k_points": {"sizes_of_spin_moments_μB": {"Mn": 4.44}, "net_spin_moment_μB_per_formula_unit": 9.0}, "list_of_orders": [{"order": "parallel spins", "energy_meV_per_magnetic_atom": 0}, {"order": "spins opposed in all of the Mn–Mn pairs at 6.44 Å and none at 6.76 Å", "energy_meV_per_magnetic_atom": 13.6}, {"order": "spins opposed in 2/3 of the Mn–Mn pairs at 6.44 Å and 1/3 at 6.76 Å", "energy_meV_per_magnetic_atom": 36}, {"order": "spins opposed in 1/3 of the Mn–Mn pairs at 6.44 Å and 1/3 at 6.76 Å", "energy_meV_per_magnetic_atom": 37}]}, "structure": {"cell": {"a": 7.278, "c": 30.532}, "sites": [["Cs", "3a", 0, 0, 0], ["Mg", "3b", 0, 0, 0.5], ["Mn", "6c", 0, 0, 0.2467], ["I", "6c", 0, 0, 0.334], ["I", "18f", 0.025, 0.3377, 0.5552]], "relaxed_in": "r²SCAN+U+rVV10 (U = 1.7 eV on Mn)", "starting_structure": "a calculated one from the Alexandria database"}, "ground_state": {"method": "r²SCAN+U+rVV10", "program": "dft", "energy_above_hull_meV_per_atom": 97}, "notes_on_the_results": {"notes": ["By their coarse meshes of k-points, the list's energies can be several meV off.", "This is the lowest state found from ten collinear starts. The list's distances and energies, per Mn, are from rougher runs with fewer k-points, on the structure relaxed from parallel spins. With the two compared states relaxed and with the full k-points, the best other state of short period (spins opposed in 1/3 of the pairs at 6.44 Å and 1/3 at 6.76 Å) lies 17.6 meV per Mn higher. An order that turns over less often, as with two layers up and two down, or unevenly, as with one spin in four, lies closer to parallel spins, at +12.9 meV per Mn with the full k-points, but isn't counted as the best other state. The list leaves out further states, from +40 up.", "The best other state, which lay at +37 meV per Mn in the rougher runs, has relaxed into a structure that differs from the ground state's by a strain of up to 3.2% and shifts of up to 0.21 Å. A start with parallel spins that is relaxed from there reaches no clearly lower form.", "The electrons with a U may settle in several states, and this is the lowest that a search found in this cell.", "The ground state's Fermi level lies about 0.2 eV below a gap of about 2.9 eV, with 1 hole between them for every 12 atoms. It is a half-metal, with its gap in the minority spin.", "The crystal comes out as a metal with its U, which suits insulators: a U favours moments, and an order of charges or orbitals that would open a gap can be missed."]}}